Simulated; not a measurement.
{"material": "amorphous Si₅₄Na₃₀B₁₆ oxide", "nominal_atomic_percent": {"B": 6.48, "Na": 12.15, "O": 59.51, "Si": 21.86}, "how_its_cells_were_made": "The learned potential PET-MAD-S 1.6 cooled 6 melts of about 100 atoms (starting temperature 3800 to 4400 K) at 110 to 120 K/ps, with its pressure corrected to DFT's, to 45% of their starting temperature, and then to 300 K in a few ps. VASP, in r²SCAN+rVV10 without spin, then relaxed each glass's atoms and volume at 0 K. Springs kept the hot anions from pairing. So fast a quench leaves more disorder than a real glass has, and the composition may really crystallise or unmix.", "cells": 6, "density": {"method": "The volume that VASP's r²SCAN+rVV10 gave after the learned potential's quench.", "known_error": "It was 4% from the measured density (root mean square) in 45 oxide glasses and dense films.", "g_per_cm3": 2.26}, "thermal_conductivity": {"method": "Calculated by the harmonic theory of Allen and Feldman, in r²SCAN+rVV10 without spin, by our plane-wave PAW DFT code. That relaxed each cell's atoms again at its volume, to 0.003 eV/Å, and found its force constants by perturbation theory, at 500 eV and Γ. They were interpolated to 4×4×4 wavevectors, with the long-ranged forces of the Born charges. A mode's diffusivity sums its couplings to the others by the heat flux, and we gave that sum's delta function a Gaussian's standard deviation of 1.3 to 1.4 meV, which is four spacings of the lower half of the modes. The modes have Bose–Einstein statistics, and the structure is frozen at every temperature. Anharmonicity, the long free paths of sound waves, any electrons' heat and a film's interfaces are left out.", "known_error": "It usually reads low, and it failed its check on films. For about 55 bulk oxide glasses at room temperature, it gave a median 0.8 of the measured value, and 0.65 to 1.1 for eight in ten. About a quarter of those were measured as diffusivities, which we multiplied by our own heat capacities. For 19 oxide and nitride films the median was 0.8 too, but that range was 0.5 to 1.6, and it predicted the changes between one laboratory's films no better than assuming none. In–Zn and In–Ga–Zn oxides read 0.45 to 0.75, and no oxide of Hf or Zr could be checked. Other temperatures are nearly unchecked, and the cold values can be much lower still, as Si₃N₄'s was at 100 K.", "numerical_tests": "In tests on three to fourteen oxide cells each, other k-points, a higher cutoff or HSE06 moved the value at 300 K by under 2%. Twice the atoms moved Al₂O₃'s by 2%, and SiO₂'s by −1 ± 8%. VASP's force constants, with our own sum, agreed within 3% in two cells.", "at_300_k_w_per_m_k": 0.692, "its_standard_error_over_the_cells": 0.02, "by_cell_at_300_k_w_per_m_k": {"1": 0.791, "2": 0.694, "3": 0.691, "4": 0.668, "5": 0.675, "6": 0.633}, "thermal_diffusivity_at_300_k_mm2_per_s": 0.374, "by_temperature_w_per_m_k": {"100 K": 0.377, "150 K": 0.501, "200 K": 0.585, "250 K": 0.646, "300 K": 0.692, "400 K": 0.756, "500 K": 0.798, "600 K": 0.825}}, "minimum_thermal_conductivity": {"method": "Cahill and Pohl's formula, for comparison, with the speeds of sound from Voigt's averages of VASP's r²SCAN+rVV10 elastic constants. For those a learned potential proposed how the ions follow a strain.", "known_error": "For about 75 oxides and nitrides, the value at 300 K was a median 1.0 times the measured one, and 0.7 to 1.6 for eight in ten. Such cells' Young's moduli average about a fifth under the measured ones, so the speeds are probably a tenth low.", "longitudinal_and_transverse_speeds_km_per_s": [4.86, 2.81], "at_300_k_w_per_m_k": 0.9, "at_high_temperature_w_per_m_k": 1.0}, "thermodynamics": {"method": "Our harmonic sums over the same r²SCAN+rVV10 modes of our DFT code, at constant volume.", "known_error": "They weren't checked against measurements. They leave out anharmonicity, expansion, the glass transition and the configurational entropy.", "heat_capacity_j_per_g_k": {"100 K": 0.343, "150 K": 0.501, "200 K": 0.627, "250 K": 0.73, "300 K": 0.817, "400 K": 0.949, "500 K": 1.04, "600 K": 1.1}, "vibrational_entropy_at_300_k_j_per_k_and_mole_of_atoms": 16.7, "zero_point_energy_mev_per_atom": 97.5}, "vibrations": {"method": "Our sums over the same harmonic r²SCAN+rVV10 modes and Allen–Feldman diffusivities of our DFT code, with the cells pooled. A participation ratio is 1 where all atoms share a mode's energy equally.", "known_error": "They weren't checked against measurements. In four cells of various glasses, VASP's wavenumbers agreed within about 5 cm⁻¹ (root mean square). So small a cell describes the lowest band poorly, and overstates a localised mode's participation ratio.", "columns": ["per cent of the modes", "their mean diffusivity in mm²/s", "per cent of the conductivity at 300 K", "their mean participation ratio at Γ", "per cent of the infrared intensity at Γ, by the Born charges of every cell"], "by_wavenumber_per_cm": {"0 to 100": [8.7, 0.642, 23.6, 0.33, 0.5], "100 to 200": [15.2, 0.459, 28.5, 0.31, 1.7], "200 to 300": [13.1, 0.378, 18.7, 0.37, 2.2], "300 to 400": [11.0, 0.316, 11.8, 0.41, 3.2], "400 to 500": [10.2, 0.28, 8.4, 0.4, 7.7], "500 to 600": [5.0, 0.161, 2.0, 0.31, 2.8], "600 to 700": [5.5, 0.215, 2.4, 0.25, 3.1], "700 to 800": [6.1, 0.194, 1.9, 0.25, 5.7], "800 to 900": [4.0, 0.106, 0.6, 0.16, 4.9], "900 to 1000": [4.1, 0.084, 0.3, 0.1, 14.9], "1000 to 1100": [7.2, 0.183, 0.9, 0.18, 25.6], "1100 to 1200": [5.8, 0.23, 0.7, 0.18, 13.2], "1200 to 1300": [1.0, 0.109, 0.0, 0.06, 2.8], "1300 to 1400": [1.2, 0.101, 0.0, 0.04, 4.6], "1400 to 1500": [1.1, 0.055, 0.0, 0.03, 4.4], "1500 to 1600": [0.6, 0.085, 0.0, 0.03, 2.7], "1600 to 1700": [0.1, 0.001, 0.0, 0.03, 0.0]}}, "dielectric_response": {"method": "Perturbation theory in r²SCAN+rVV10 by our DFT code, on a shifted 2×2×2 mesh, with the ions' part from the harmonic modes at Γ. One soft mode can dominate that part in a cell, so these are medians over every cell.", "known_error": "These weren't themselves checked against measurements. In 356 oxide cells both constants were a median 2% above those of a method in VASP, whose static constant erred by about 25% against measured oxides. That one was 1.6 to 1.8 times too high for five of nine films with much La or Zr, and only 0.4 to 0.6 of the four highest measured constants, those of Nb₂O₅, SrTa₂O₆, LaLuO₃ and a bismuth borate.", "electronic_dielectric_constant": 2.2, "static_dielectric_constant": 5.25, "mean_born_charges_e": {"B": 2.06, "Na": 1.07, "O": -1.57, "Si": 3.05}}, "run_times": ["r²SCAN+rVV10 relaxation, perturbation theory with a field and Allen–Feldman sums in our DFT code, 6 runs (97 to 103 atoms): 361 to 503 s each on 16 vCPUs (AMD EPYC)."]}